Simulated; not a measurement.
{"formula": "Sr2Au5Al", "space_group": "I4mm", "property": "electric field gradients and quadrupole couplings", "method": {"name": "r²SCAN", "program": "dft", "known_error": "These runs use's own PAW data, which differ from the ground state's."}, "notes": ["The gradients are for atoms at rest. Vzz is the tensor's principal value of largest size. A coupling is the size of eQVzz/h, for the isotope's tabulated quadrupole moment Q (Stone, IAEA, INDC(NDS)-0833, 2021). A site's number counts its element's sites in the structure's order.", "Spin–orbit coupling is left out, which can move the gradients at and beside Au. In our tests it moved some heavy elements' by next to nothing, and Bi's in Bi₂Se₃ by over half."], "caution": "Some of these results are doubtful; see the notes after them.", "values": {"sites": {"Sr": {"Vzz_1e21_V_per_m2": 5.65, "asymmetry": 0.28, "isotope": "87Sr", "quadrupole_coupling_size_MHz": 41.7, "highest_NQR_line_MHz": 6.9}, "Au1": {"Vzz_1e21_V_per_m2": -13.0, "asymmetry": 0.0, "Vzz_axis": "along c (towards a neighbouring Al)", "isotope": "197Au", "quadrupole_coupling_size_MHz": 172, "highest_NQR_line_MHz": 86.0}, "Au2": {"Vzz_1e21_V_per_m2": -21.6, "asymmetry": 0.82, "Vzz_axis": "towards a neighbouring Al", "isotope": "197Au", "quadrupole_coupling_size_MHz": 285, "highest_NQR_line_MHz": 158}, "Al": {"Vzz_1e21_V_per_m2": 1.58, "asymmetry": 0.0, "isotope": "27Al", "quadrupole_coupling_size_MHz": 5.62, "highest_NQR_line_MHz": 1.69}}}, "structure": {"cell": {"a": 6.474, "c": 9.521}, "sites": [["Sr", "4b", 0, 0.5, 0], ["Au", "2a", 0, 0, 0.0594], ["Au", "8c", 0.2287, 0.2287, 0.2541], ["Al", "2a", 0, 0, 0.7996]], "relaxed_in": "r²SCAN", "starting_structure": "a calculated one from the Alexandria database"}, "ground_state": {"method": "r²SCAN", "program": "dft", "energy_above_hull_meV_per_atom": 83, "magnetic_order": "none"}, "notes_on_the_results": {"notes": ["By Löwdin's projections in the DFT code, Au1's d orbitals hold 9.69 electrons, and dxy + dx²−y² − (dxz + dyz)/2 − dz² is +0.04, with z along the axis of Vzz; Au2's d orbitals hold 9.72 electrons, and dxy + dx²−y² − (dxz + dyz)/2 − dz² is +0.05, with z along the axis of Vzz. These counts move charge from anions to cations, so they compare only between sites with like neighbours, and to about 0.03 electron. A positive imbalance makes Vzz more positive, but uneven p orbitals, which aren't counted, often outweigh it.", "The gradient at Au1 and Au2 is less sure than the known error says. Those of linear gold(I) were 11 to 38% too small, and those of square-planar gold(III) up to 1.9 mm/s off, most of all where the measured one is near zero.", "At Sr and Al, a coarser mesh of k-points may change the gradient by up to a quarter, or by 0.04 × 10²¹ V/m² where it is small.", "Where the asymmetry is near 1, Vzz's sign and axis say little."]}, "run_times": {"this_property": ["r²SCAN single point with electric field gradients (8 atoms, 2,025 k-points): 2.5 min on 4 vCPUs (Intel Xeon).", "r²SCAN single point with electric field gradients on a coarser k-mesh as a check (8 atoms, 10×10×10 k-mesh): 56 s on 4 vCPUs (Intel Xeon).", "r²SCAN single point (8 atoms, 432 k-points): 20 s on 4 vCPUs (AMD EPYC).", "Together these used 15 vCPU-minutes."]}}